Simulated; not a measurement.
{"formula": "CrSn3(PO4)6", "space_group": "R3", "property": "relaxed structure and formation energy", "method": {"name": "r²SCAN", "program": "dft", "known_error": "On oxides and halides in our tests, it missed measured formation enthalpies by 0.07 eV per atom and volumes by 1% on average. Its competing phases and elements may have used any of our builds. Put on one zero, their energies agreed within 0.13 meV per atom in nine of ten, but about one magnetic run in fifty ended in another state."}, "notes": ["The values with spin–orbit coupling rest on a further run, with no atom moved. All the others leave it out.", "The hull is built from a list of measured and predicted phases of these elements, in the same method. Most of those were relaxed by a learned potential and then loosely by DFT, which in a few left the potential's cell as it was.", "In our tests the cohesive energies of 22 transition metals missed by 0.4 eV per atom on average, and a compound carries its elements' errors in proportion.", "A label such as Sn1 counts that element's sites, in the structure's order."], "caution": "Some of these results are doubtful; see the notes after them.", "values": {"formation_energy_eV_per_atom": -2.104, "energy_above_hull_meV_per_atom": 68, "cohesive_energy_eV_per_atom": 5.1, "band_gap_eV": 0.91, "gap_is_direct": true, "least_direct_gap_eV": 0.91, "density_g_per_cm3": 3.58, "volume_Å3_per_atom": 13.33, "magnetic_order": "none", "formation_energy_with_spin_orbit_eV_per_atom": -2.102, "band_gap_with_spin_orbit_eV": 0.9, "least_direct_gap_with_spin_orbit_eV": 0.9, "dimensions_of_bonding": 3, "is_polar": true, "nearest_neighbours_Å": {"P–O": 1.51, "Cr–O": 1.8, "Sn–O": 1.99}, "neighbours": {"Cr": "6 O (3 at 1.80 and 3 at 1.85 Å) [CrO₆ octahedron]", "Sn1 and Sn3": "6 O at 1.99 to 2.02 Å [SnO₆ octahedron, angles 84 to 93°]", "Sn2": "6 O (3 at 2.03 and 3 at 2.06 Å) [SnO₆ octahedron]", "P1 and P2": "4 O at 1.51 to 1.57 Å", "O1, O3, O4, O5, O6 and O7": "1 P at 1.51 to 1.53 Å and 1 Sn at 1.99 to 2.06 Å (P–O–Sn 136 to 154°)", "O2 and O8": "1 P at 1.57 Å and 1 Cr at 1.80 to 1.85 Å (P–O–Cr 147 to 159°)"}, "lowest_mixture_of_other_formulas": [{"formula": "SnP2O7", "space_group": "P-1", "share_of_atoms": 0.882, "formation_energy_eV_per_atom": -2.238, "structure_is_from": "the Materials Project"}, {"formula": "Cr5O12", "space_group": "Pbcn", "share_of_atoms": 0.1, "formation_energy_eV_per_atom": -1.969, "structure_is_from": "the Materials Project"}, {"formula": "O2", "space_group": "C2/m", "share_of_atoms": 0.018, "formation_energy_eV_per_atom": -0.028, "structure_is_from": "the Materials Project"}], "energy_above_that_mixture_meV_per_atom": 68}, "structure": {"cell": {"a": 8.418, "c": 22.153}, "sites": [["Cr", "3a", 0, 0, -0.0006], ["Sn", "3a", 0, 0, 0.2117], ["Sn", "3a", 0, 0, 0.5007], ["Sn", "3a", 0, 0, 0.7176], ["P", "9b", 0.003, 0.2835, 0.1067], ["P", "9b", 0.0132, 0.7215, 0.6074], ["O", "9b", 0.0602, 0.84, 0.2636], ["O", "9b", 0.0002, 0.179, 0.0477], ["O", "9b", -0.033, 0.1807, 0.7663], ["O", "9b", 0.0841, 0.8565, 0.5549], ["O", "9b", 0.1323, 0.6568, 0.333], ["O", "9b", 0.1865, 0.446, 0.8251], ["O", "9b", 0.2012, 0.4357, 0.1162], ["O", "9b", 0.1571, 0.6579, 0.618]], "relaxed_in": "r²SCAN", "before_relaxation": {"source": "a calculated one from the Materials Project", "space_group": "R3", "cell": {"a": 8.704, "c": 22.25}, "sites": [["Cr", "3a", 0, 0, 0], ["Sn", "3a", 0, 0, 0.2135], ["Sn", "3a", 0, 0, 0.4985], ["Sn", "3a", 0, 0, 0.7135], ["P", "9b", 0.0013, 0.2844, 0.1055], ["P", "9b", 0.005, 0.7115, 0.6074], ["O", "9b", 0.013, 0.8213, 0.2689], ["O", "9b", 0.021, 0.1856, 0.0487], ["O", "9b", 0.0304, 0.2006, 0.7664], ["O", "9b", 0.0431, 0.8249, 0.5505], ["O", "9b", 0.1509, 0.6904, 0.3302], ["O", "9b", 0.1565, 0.4628, 0.8294], ["O", "9b", 0.1715, 0.4656, 0.1078], ["O", "9b", 0.1738, 0.6906, 0.6184]]}}, "notes_on_the_results": {"notes": ["DFT reaches this structure both by itself and after a learned potential has taken the relaxation's first steps. No distortion of lower symmetry was looked for, except any that an order of spins or orbitals brings, so the crystal may be unstable against one.", "The crystal's relaxation moved far from the starting structure.", "Through its 6 O, Cr shares corners with 6 P. Through its 6 O, each Sn shares corners with 6 P. Through its 4 O, each P shares corners with 1 Cr and 3 Sn.", "The formation energy is relative to antiferromagnetic bcc Cr, grey Sn, black P (measured enthalpies usually start from red P or else from white P, which lies higher) and O₂ molecules.", "No other structure of this formula was found to lie lower.", "No lower state came from starting with parallel spins. The first, coarse run had moments, which died in the relaxation.", "Other spin states of Cr were relaxed from the one that is given, of a net 0 μB per Cr, with any net moment held. They kept its symmetry, so another distortion could lower them. The state of 2 μB lies 558 meV per Cr higher.", "The band gap is direct, at a point near k = (0, 0, 0.41). The conduction bands are as low at the zone-boundary point k = (0, 0, 1.5), to within 0.01 eV. Here k is in the reciprocal axes of the conventional cell.", "At its size, the gap in r²SCAN is typically 20 to 40% too narrow, by our tests, and can be under half the real one."]}, "run_times": {"relaxation_and_ground_state": ["The learned potential PET-OMat, first guess at the structure, which DFT may not use (34 atoms): 11 s on 4 vCPUs (Intel Xeon).", "r²SCAN single point, 8 runs (34 atoms): from 15 s (25 k-points, spin-polarised) to 52 s (98 k-points, spin-polarised) on 16 vCPUs (Intel Xeon), summing to 4.0 min.", "r²SCAN single point, 2 runs (34 atoms, 3×3×3 k-mesh): 30 s and 31 s (light settings) on 4 vCPUs (Intel Xeon).", "r²SCAN relaxation, 4 runs (34 atoms): from 23 s (25 k-points, 9 steps) to 2.1 min (98 k-points, spin-polarised, 10 steps) on 16 vCPUs (Intel Xeon), summing to 5.3 min.", "r²SCAN single point with band energies, 2 runs (34 atoms, 4×4×4 k-mesh): 50 s (bands at 63 k-points) and 62 s (bands at 69 k-points) on 16 vCPUs (Intel Xeon).", "r²SCAN+SOC single point with band energies (34 atoms, 3×3×3 k-mesh, bands at 9 k-points): 33 s on 16 vCPUs (Intel Xeon).", "Together these used 3.2 vCPU-hours."]}}